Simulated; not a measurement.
{"fragment": "SiCl4", "formula": "SiCl4", "covered_by": "Pt*, 28 in the cell, or 17.7 a nm²", "face": "PtSi(011)", "about": "Part of a network of reactions for the thermal atomic layer deposition of PtSi on itself. The slab was cut from the crystal at rev-vdW-DF2's lattice (a = 5.657, b = 3.626, c = 5.967 Å), and is 8.2 Å thick, with its lowest 50% of atoms held and Si outermost. In rev-vdW-DF2 it had the lowest surface energy of 37 endings of 9 low-index faces that aren't polar, each in its smallest cell, at chemical potentials midway between those of the film's equilibria with its two neighbouring solids. In rev-vdW-DF2's tests of this slab with Cl, CO and an adatom, a finer k-mesh than the energies' moved an energy of adsorption by up to 0.02 eV (1.4%), and more held layers by 0.11 eV (9.7%), where the percentages are of those energies' mean size.", "method": "Plane-wave PAW DFT in our DFT code. rev-vdW-DF2 made the structures and vibrations, from starts that learned potentials proposed, and r²SCAN+rVV10, optB88-vdW and RPBE are single points on those structures. optB88-vdW is close kin to rev-vdW-DF2, so their agreement shows little. RPBE has no dispersion, so it binds large fragments too weakly, to the slab and to each other. A star marks what is adsorbed. Energies are electronic, with no zero-point energy unless they say so. PET-MAD ran with D3 dispersion. The slab is Pt48Si48, with its lowest 48 atoms held, in a cell of 1.58 nm² by 30 Å, with a dipole correction. Its k-mesh is 2×2 shifted for structures and 2×2 shifted for energies, which are extrapolated from a Gaussian smearing of 0.2 eV. Each energy had a search for lower electronic states. rev-vdW-DF2's also tested for a magnet, and the other methods have spin only where it found one. In a bond or a structure the slab's atoms are marked (s) and the layer's (l), and z is from the slab's highest atom under the layer alone. Atoms count as bonded within 1.22 times the sum of their covalent radii plus 0.1 Å, and hollows of different stacking aren't told apart. Wavenumbers are with the slab held still, so by the reduced mass the stretch of a bond to one of its atoms is too low, by up to about half where that atom is much the lighter. The layer is held still too, so the stretch of a heavy atom's bond to one of its light atoms can be several times too low. The layer serves as the surface. Its atoms stay near their places in the lowest arrangement found in which all touch the slab, and none of the slab's moves by over about 1.8 Å. Each energy is taken against that layer alone. Whatever the equation names is added to the whole layer. Whether such a layer would form, or last at a process's temperature, isn't tested here.", "the_layer_alone_in_rev-vdW-DF2": {"copies_by_their_bonds": {"Pt to 1 Si": 14, "Pt to 1 Pt and 2 Si": 4, "Pt to 2 Pt and 1 Si": 4, "Pt to 1 Pt and 1 Si": 4, "Pt to 3 Pt and 2 Si": 2}, "contacts_of_bonding_length_between_copies": {"Pt–Pt": 84}, "it_rebuilds_the_face": "It moves atoms of the slab by up to about 1.1 Å."}, "known_errors": ["Against 9 binding energies of H, O and small molecules on Ru, Rh and Ir, derived from measurements, the mean absolute error was 0.33 eV (29% of the mean size) in rev-vdW-DF2, 0.49 (43%) in r²SCAN+rVV10, 0.33 (29%) in optB88-vdW and 0.29 (25%) in RPBE. In rev-vdW-DF2, all of them were too strong. RPBE's error is mostly that of NH₃ and two alkanes, which it binds too weakly or not at all. In rev-vdW-DF2, 7 differences between them of over 0.2 eV (0.61 on average) were 25% off, and 100% had the right sign. So rev-vdW-DF2 missed our pass mark (0.2 eV and 25%, with differences under 50% off and 85% right in sign). Trends between faces are barely tested. No measured case had a halogen, a precursor or a large ligand, or was on Mo or a compound.", "That check is of clean faces. Among spectators only two values were checked, water's binding among O on Ru and CO's barrier to burning among O on Rh (with 0.44 of a layer, against the measured 0.5), and the mean absolute error was 0.18 eV (20% of the mean size) in rev-vdW-DF2, 0.33 (37%) in r²SCAN+rVV10, 0.18 (21%) in optB88-vdW and 0.27 (30%) in RPBE. These are too few for a pass.", "A lower arrangement may exist. A fragment that is no step's reactant has seldom had such a start.", "Of 161 random states and tops on covered faces, a search twice as long from another seed found one lower by over 0.1 eV for 29 (18%), by 1.12 eV at most, and only a higher one for 25. It found one for 1 of the 2 that had none.", "In 14 random cases with no spin in the narrower cells, VASP's r²SCAN+rVV10 gave the saddles' heights over their two ends within 0.008 eV of this program's on average (1.0% of their mean size), and 0.04 eV at worst."], "search": "The learned potential PET-MAD relaxed 112 starts, and then 96 changes to the lowest. The starts brought the free molecule down onto the layer, so a lower form may lie behind a barrier. Another learned potential relaxed the lowest again, with more starts. DFT relaxed 5 of the proposed structures.", "reaction": "SiCl4(g) → SiCl4*", "its_energy_eV": {"covered": {"rev-vdW-DF2": -0.62, "r²SCAN+rVV10": -0.83, "optB88-vdW": -0.74, "RPBE": 0.36, "range": "1.19 eV, 187% of their mean size (0.21 eV without RPBE)", "signs": "differ, but only by RPBE's"}, "clean": {"rev-vdW-DF2": -0.39, "r²SCAN+rVV10": -0.44, "optB88-vdW": -0.51, "RPBE": 0.24}}, "rise_from_the_clean_face_eV": {"rev-vdW-DF2": -0.23, "r²SCAN+rVV10": -0.39, "optB88-vdW": -0.23, "RPBE": 0.12, "range": "0.51 eV, 210% of their mean size (0.16 eV without RPBE)", "signs": "differ, but only by RPBE's"}, "in_rev-vdW-DF2": {"bonded": "Cl to 1 Pt", "bonded_on_the_clean_face": "no bond to the slab", "bonds_to_the_slab_Å": {"Cl5–Pt(l)": [2.81]}, "own_bonds_Å": {"Cl1–Si2": 2.03, "Si2–Cl3": 2.03, "Si2–Cl4": 2.05, "Si2–Cl5": 2.06}, "bader_charge_e": 0.07, "bader_charges_e": {"Cl1": -0.71, "Si2": 2.85, "Cl3": -0.7, "Cl4": -0.69, "Cl5": -0.68}, "work_function_eV": {"the_layer_alone": 5.58, "with_it": 5.1}, "wavenumbers_cm-1": "17 21 27 45 50 59 141 143 200 203 204 387 547 570 594", "structure_Å": "Cl1 0.00 0.00 7.24; Si2 0.39 -0.09 5.25; Cl3 0.31 1.77 4.44; Cl4 -0.99 -1.31 4.35; Cl5 2.26 -0.90 4.99; Pt(l) 2.38 -1.00 2.19"}, "notes": ["SiCl4* is bound differently on the clean face (no bond to the slab), so the two faces' values are of unlike states."], "run_times": ["a search for a fragment's layers with the learned potential PET-MAD (128 atoms): 9,086 s on 16 vCPUs (AMD EPYC).", "anneals by molecular dynamics, and relaxations with a learned potential, and not DFT (124 atoms): 121 s on one shared H100.", "relaxations with a learned potential, and not DFT, 2 runs (124 to 129 atoms): 1 to 12 s each on one shared H100.", "rev-vdW-DF2 relaxation of a slab in our DFT code, 9 runs (124 to 129 atoms): 258 to 2,028 s each on 16 vCPUs (AMD EPYC, Intel Xeon).", "rev-vdW-DF2 single point on a slab in our DFT code, with a search for lower electronic states, 5 runs (124 to 129 atoms): 56 to 608 s each on 16 vCPUs (AMD EPYC).", "a search for a fragment's poses with the learned potential PET-MAD (129 atoms): 1,039 s on 16 vCPUs (Intel Xeon).", "r²SCAN+rVV10 single point on a slab in our DFT code, with a search for lower electronic states, 2 runs (124 to 129 atoms): 268 to 281 s each on 16 vCPUs (AMD EPYC).", "optB88-vdW single point on a slab in our DFT code, with a search for lower electronic states, 2 runs (124 to 129 atoms): 118 to 158 s each on 16 vCPUs (Intel Xeon).", "RPBE single point on a slab in our DFT code, with a search for lower electronic states, 2 runs (124 to 129 atoms): 80 to 224 s each on 16 vCPUs (Intel Xeon).", "rev-vdW-DF2 force constants of an adsorbate by finite differences in our DFT code (129 atoms): 2,248 s on 16 vCPUs (Intel Xeon)."]}